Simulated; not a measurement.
{"formula": "C5H8N10", "space_group": "P2_1", "property": "band gap", "method": {"name": "HSE06, without phonons or spin–orbit coupling, but for the values that name the coupling", "program": "dft", "known_error": "In our tests on crystals of molecules or rare-gas atoms, HSE06's gap was 2 to 4.6 eV narrower than our G₀W₀'s and 3.8 narrower than one measured band gap, though 0.3 above one edge of absorption."}, "notes": ["Coordinates of k are in the reciprocal axes of the conventional cell."], "caution": "The crystal's structure or ground state is in some doubt; see the notes after the results.", "values": {"band_gap_eV": 4.63, "gap_type": "indirect, but nearly direct", "valence_top_at": "zone-boundary point k = (0.5, 0, −0.5)", "conduction_bottom_at": "zone-boundary point k = (0.5, 0, 0)", "least_direct_gap_eV": 4.64, "least_direct_gap_at": "zone-boundary point k = (0.5, 0, −0.5)", "band_gap_with_spin_orbit_eV": 4.63}, "structure": {"cell": {"a": 3.537, "b": 15.835, "c": 8.249, "beta": 102.4}, "sites": [["C", "2a", 0.0185, 0, 0.0602], ["C", "2a", 0.1055, 0.3172, 0.101], ["C", "2a", 0.13, 0.2141, 0.596], ["C", "2a", 0.1938, 0.4756, 0.0968], ["C", "2a", 0.2503, 0.3952, 0.1685], ["H", "2a", 0.0911, 0.884, 0.3076], ["H", "2a", 0.1227, 0.0907, 0.5241], ["H", "2a", 0.0989, 0.6678, 0.7439], ["H", "2a", 0.2122, 0.7998, 0.5538], ["H", "2a", 0.2275, 0.4056, 0.5808], ["H", "2a", 0.4414, 0.6152, 0.6819], ["H", "2a", 0.4654, 0.2528, 0.8103], ["H", "2a", 0.4868, 0.1435, 0.7729], ["N", "2a", 0.0201, 0.754, 0.9574], ["N", "2a", -0.0099, 0.148, 0.5002], ["N", "2a", 0.0094, 0.2916, 0.5462], ["N", "2a", 0.1379, 0.3601, 0.6511], ["N", "2a", 0.1936, 0.0187, 0.1905], ["N", "2a", 0.2562, 0.6648, 0.6541], ["N", "2a", 0.3872, 0.5305, 0.2095], ["N", "2a", 0.3848, 0.2026, 0.7364], ["N", "2a", 0.4475, 0.9865, 0.6579], ["N", "2a", 0.4757, 0.4046, 0.3218]], "relaxed_in": "r²SCAN+rVV10", "starting_structure": "a measured one from the Crystallography Open Database"}, "ground_state": {"method": "r²SCAN+rVV10", "program": "dft", "energy_above_hull_meV_per_atom": 290, "band_gap_eV": 3.46, "magnetic_order": "none"}, "notes_on_the_results": {"notes": ["Spin–orbit coupling doesn't change the gap in r²SCAN on this structure, and so is taken not to change HSE06's.", "The remaining notes are on the crystal's structure and ground state.", "Its volume ends 7% smaller and its cell's a ends 6% shorter than in the measured structure from which it began. The calculation leaves out thermal and zero-point expansion."]}, "run_times": {"this_property": ["HSE06 single point with band energies (46 atoms, 12 k-points, bands at 4 k-points): 25 s on 16 vCPUs (AMD EPYC).", "r²SCAN single point (46 atoms, 24 k-points): 17 s on 4 vCPUs (AMD EPYC).", "r²SCAN single point (46 atoms, 88 k-points): 17 s on 16 vCPUs (AMD EPYC).", "r²SCAN single point with band energies, 2 runs (46 atoms, 24 k-points): 11 s (bands at 22 k-points) and 20 s (bands at 65 k-points) on 16 vCPUs (AMD EPYC).", "r²SCAN+SOC single point with band energies (46 atoms, 24 k-points, with a search for the band edges over many further k-points): 93 s on 16 vCPUs (AMD EPYC).", "Together these used 45 vCPU-minutes.", "Of these, the runs added for a study of the band edges with spin–orbit coupling (methods run: r²SCAN, r²SCAN+SOC) used 39 vCPU-minutes.", "A calculation may also rest on runs that weren't added for it."]}}